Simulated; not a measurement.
{"formula": "Na4BaBi2", "space_group": "R-3m", "property": "refractive index and optical absorption", "method": {"name": "r²SCAN+rVV10 by independent particles, moved to HSE06's gap, without excitons, local fields, phonons or spin–orbit coupling", "program": "dft", "known_error": "In our test on PbTe, whose gap spin–orbit coupling nearly closes, this method falsely made it a solar cell of 28% efficiency."}, "notes": ["The onsets share the error of HSE06's gap. In our tests on 56 compounds of Tl, Pb or Bi, HSE06 without spin–orbit coupling missed the measured gap by 0.5 eV on average, and was usually too wide.", "The remaining notes are on the crystal's structure and ground state.", "The ground state's two gaps alone don't show whether spin–orbit coupling has inverted the bands.", "Without spin–orbit coupling, the gap in r²SCAN+rVV10 of a compound of Pb, Bi or Po can be far wider than the real one, as it is in PbTe and Bi₂Te₃.", "With spin–orbit coupling a gap in r²SCAN+rVV10 is usually too narrow, unless the bands are inverted, so it needn't be nearer the real one than the gap without."], "caution": "Some of these results are doubtful; see the notes after them.", "values": {"refractive_index_at_long_wavelengths": 3.22, "electronic_permittivity": 10.3, "refractive_index_at_589_nm": 4.5, "refractive_index_at_589_nm_by_polarisation": {"across c": 4.9, "along c": 3.69}, "birefringence_at_long_wavelengths": 0.065, "birefringence_at_589_nm": 1.205, "abbe_number": null, "onset_of_direct_absorption_at_1_per_μm_eV": 0.74, "onset_above_band_gap_eV": 0.11, "onset_of_direct_absorption_at_10_per_μm_eV": 1.79, "direct_absorption_at_589_nm_per_μm": 43, "efficiency_of_an_ideal_solar_cell_0.5_μm_thick_by_direct_absorption_percent": 18.9}, "structure": {"cell": {"a": 5.356, "c": 27.536}, "sites": [["Na", "6c", 0, 0, 0.1379], ["Na", "6c", 0, 0, 0.4188], ["Ba", "3a", 0, 0, 0], ["Bi", "6c", 0, 0, 0.2551]], "relaxed_in": "r²SCAN+rVV10", "starting_structure": "a calculated one from the Alexandria database"}, "ground_state": {"method": "r²SCAN+rVV10", "program": "dft", "energy_above_hull_meV_per_atom": 13, "magnetic_order": "none"}, "notes_on_the_results": {"notes": ["Spin–orbit coupling takes much of HSE06's gap, so this spectrum, which lacks it, may be far from the real one.", "Every transition is moved down by 0.03 eV, which makes the least direct gap 0.67 eV, as in HSE06. The band gap in HSE06 is 0.63 eV, and without phonons nothing is absorbed between the two.", "The transition across r²SCAN+rVV10's least direct gap, at Γ, is allowed: its Kane energy 2|p|²/m is 9.07 eV, as a mean over polarisations (8.5 across c and 10 along c). That is summed over the 3 transitions within about 0.03 eV of the lowest.", "The polarisations' onsets lie close together: their spread, from where one reaches 1 per μm to where all do, is 0.03 eV.", "Up to 8 eV, the mean ε₂, smoothed by 0.1 eV, has a peak of 17 at 2.2 eV.", "Light of 589 nm lies above the direct gap, so the index there is the real part of a complex one, which we haven't tested and which can change fast with the wavelength. The mean index doesn't rise from 656 nm to 486, where it is 4.21 and 2.91, so it has no Abbe number.", "Sunlight (AM1.5G) offers 61.3 mA/cm² above the band gap of 0.63 eV, of which a film 500 nm thick on a mirror, with no reflection at its front, absorbs 57.4. With only the radiative loss of a perfect absorber with that gap, a film's efficiency would be 18.9%.", "Spin–orbit coupling, which is left out, narrows the least direct gap by 0.59 eV, and may move the onsets by as much. A solar cell's efficiency could be far from this one.", "Spin–orbit coupling may invert these bands, which would make this spectrum's edge false."]}, "run_times": {"this_property": ["HSE06 single point with band energies (7 atoms, 64 k-points, bands at 2 k-points): 19 s on 16 vCPUs (Intel Xeon).", "r²SCAN+rVV10 single point with independent-particle optics (7 atoms, 196 k-points, 83 bands, k·p interpolation between the k-points): 38 s on 4 vCPUs (Intel Xeon).", "r²SCAN+rVV10 single point with independent-particle optics (7 atoms, 196 k-points, 1 k-point for the optics, 18 empty bands): 21 s on 4 vCPUs (Intel Xeon).", "Together these used 9.0 vCPU-minutes."]}}